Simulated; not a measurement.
{"formula": "Cd5GeBr12", "space_group": "C2/m", "property": "spin–orbit splittings at the band edges", "method": {"name": "r²SCAN with spin–orbit coupling", "program": "dft", "known_error": "In our tests on 11 semiconductors with no atom heavier than tellurium, r²SCAN's split-off energies were typically 5% under the measured ones (in Carrier and Wei, arXiv:cond-mat/0403409), while its gaps are usually too narrow, and its spin splittings have had only one test against measurement (Sakano et al., arXiv:1205.3005)."}, "notes": ["The bands, and so the gap, were made self-consistent with spin–orbit coupling, with no atom moved.", "The crystal has an inversion, which with time reversal keeps every level twofold, so no band's spins are split.", "Coordinates of k are in the reciprocal axes of the conventional cell.", "The remaining notes are on the crystal's structure and ground state.", "The gap of a halide in r²SCAN+rVV10 is typically 25 to 35% too narrow, by our tests."], "values": {"r²SCAN_gap_without_the_coupling_eV": 2.89, "r²SCAN_gap_with_the_coupling_eV": 2.87, "valence_top_at": "near k = (0.18, 0, −0.42)", "conduction_bottom_at": "Γ", "valence_spin_splitting_meV": 0, "valence_spin_splitting_coefficient_α_eV_Å": 0, "conduction_spin_splitting_meV": 0, "conduction_spin_splitting_coefficient_α_eV_Å": 0}, "structure": {"cell": {"a": 6.901, "b": 11.954, "c": 12.793, "beta": 100.36}, "sites": [["Cd", "2a", 0, 0, 0], ["Cd", "4g", 0, 0.3334, 0], ["Cd", "4h", 0, 0.1666, 0.5], ["Ge", "2d", 0, 0.5, 0.5], ["Br", "4i", 0.205, 0, 0.6258], ["Br", "4i", 0.3748, 0, 0.1245], ["Br", "8j", 0.1253, 0.1666, 0.8757], ["Br", "8j", 0.2104, 0.3315, 0.6258]], "relaxed_in": "r²SCAN+rVV10", "starting_structure": "a calculated one from the Alexandria database"}, "ground_state": {"method": "r²SCAN+rVV10", "program": "dft", "energy_above_hull_meV_per_atom": 5, "magnetic_order": "none"}, "notes_on_the_results": {"notes": ["Without the coupling, neither edge is a threefold level that lies clear of the other bands, so no split-off energy is given."]}, "run_times": {"this_property": ["r²SCAN single point (18 atoms, 24 k-points): 16 s on 4 vCPUs (Intel Xeon).", "r²SCAN single point (18 atoms, 105 k-points): 19 s on 16 vCPUs (Intel Xeon).", "r²SCAN single point with band energies, 2 runs (18 atoms, 24 k-points): 10 s (bands at 22 k-points) and 16 s (bands at 56 k-points) on 16 vCPUs (Intel Xeon).", "r²SCAN+SOC single point with band energies (18 atoms, 24 k-points, with a search for the band edges over many further k-points): 40 s on 16 vCPUs (Intel Xeon).", "Together these used 24 vCPU-minutes."]}}